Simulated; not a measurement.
{"material": "amorphous Sn₇₄Zn₂₆ oxide", "nominal_atomic_percent": {"O": 63.5, "Sn": 27.01, "Zn": 9.49}, "how_its_cells_were_made": "The learned potential PET-MAD-S 1.6 cooled 6 melts of about 100 atoms (starting temperature 3200 to 3800 K) at 71 to 85 K/ps, with its pressure corrected to DFT's, to 45% of their starting temperature, and then to 300 K in a few ps. VASP, in r²SCAN+rVV10 without spin, then relaxed each glass's atoms and volume at 0 K. Springs kept the hot anions from pairing. So fast a quench leaves more disorder than a real glass has, and the composition may really crystallise or unmix.", "cell": "Number 6 of 6. One cell's values scatter about the glass's.", "atoms_in_the_cell": {"O": 64, "Sn": 27, "Zn": 10}, "structure": {"method": "A learned potential's quench, last relaxed in r²SCAN+rVV10 by our DFT code.", "cubic_cell_side_angstrom": 10.789, "positions_angstrom": {"O": [[6.48, 10.76, 0.66], [6.01, 9.17, 5.95], [7.45, 1.18, 6.25], [5.28, 6.2, 9.77], [9.06, 4.64, 5.03], [4.98, 0.55, 8.2], [4.68, 4.67, 1.34], [7.33, 3.75, 7.84], [9.45, 0.93, 0.84], [3.52, 4.72, 4.11], [9.54, 3.99, 2.06], [3.67, 7.82, 5.48], [7.16, 5.14, 2.54], [4.29, 3.16, 6.76], [3.56, 8.32, 0.35], [7.36, 7.07, 7.58], [1.03, 2.03, 10.29], [7.21, 7.87, 3.62], [1.85, 7.97, 2.91], [1.19, 6.8, 5.38], [6.38, 7.66, 0.73], [8.38, 1.95, 3.37], [3.18, 10.16, 6.22], [2.45, 1.77, 5.11], [4.8, 9.48, 2.71], [10.57, 10.79, 8.44], [7.91, 0.7, 8.73], [8.54, 9.74, 6.83], [8.65, 9.23, 1.55], [9.28, 7.61, 5.39], [1.12, 4.15, 1.35], [8.06, 5.59, 10.15], [4.97, 0.73, 5.12], [3.23, 2.25, 1.52], [8.83, 8.29, 9.46], [0.76, 4.03, 4.57], [2.62, 10.64, 3.32], [0.83, 9.42, 5.61], [2.54, 9.44, 8.68], [7.33, 10.43, 3.63], [4.6, 6.77, 2.85], [0.96, 9.88, 0.42], [0.17, 7.12, 0.35], [1.68, 4.42, 7.06], [0.29, 4.76, 9.47], [0.4, 7.93, 8.01], [3.16, 3.61, 9.41], [2.78, 5.86, 10.6], [10.53, 9.95, 3.43], [0.36, 1.8, 2.89], [9.97, 6.65, 3.09], [6.12, 3.36, 4.61], [10.07, 2.89, 7.79], [4.9, 5.65, 7.07], [10.29, 1.43, 5.45], [3.52, 0.08, 0.13], [2.12, 1.44, 8.0], [5.37, 1.72, 2.78], [6.44, 5.8, 5.09], [2.61, 6.82, 8.16], [8.95, 3.1, 10.39], [5.99, 8.99, 8.92], [6.32, 2.6, 0.14], [9.71, 5.81, 7.49]], "Sn": [[1.21, 3.15, 8.55], [2.58, 9.46, 1.64], [3.86, 5.35, 8.66], [0.97, 0.42, 4.46], [9.23, 7.9, 7.49], [1.44, 0.11, 9.51], [2.91, 3.97, 0.65], [5.35, 4.92, 3.37], [6.08, 4.15, 6.44], [4.39, 9.59, 4.68], [4.57, 6.7, 0.85], [10.61, 2.58, 1.02], [6.71, 1.44, 4.31], [0.17, 8.11, 4.11], [7.05, 7.32, 9.59], [3.75, 1.23, 6.78], [8.96, 4.4, 8.78], [0.09, 5.23, 5.99], [9.35, 0.98, 7.22], [8.19, 6.2, 3.98], [4.95, 1.32, 0.89], [1.08, 6.65, 9.5], [6.76, 9.12, 2.07], [7.82, 1.32, 10.58], [9.9, 3.06, 3.96], [2.14, 8.48, 6.88], [6.6, 10.4, 7.55]], "Zn": [[4.29, 9.56, 9.6], [7.87, 9.15, 5.0], [2.64, 3.73, 5.46], [5.77, 7.26, 6.34], [9.94, 8.8, 0.26], [9.09, 0.1, 2.59], [7.75, 4.33, 0.89], [2.94, 6.65, 4.03], [10.7, 5.67, 1.61], [3.54, 1.73, 3.46]]}}, "density": {"method": "The volume that VASP's r²SCAN+rVV10 gave after the learned potential's quench.", "known_error": "It was 4% from the measured density (root mean square) in 45 oxide glasses and dense films.", "g_per_cm3": 6.46}, "thermal_conductivity": {"method": "Calculated by the harmonic theory of Allen and Feldman, in r²SCAN+rVV10 without spin, by our plane-wave PAW DFT code. That relaxed the cell's atoms again at its volume, to 0.003 eV/Å, and found its force constants by perturbation theory, at 500 eV and Γ. They were interpolated to 4×4×4 wavevectors, with the long-ranged forces of the Born charges. A mode's diffusivity sums its couplings to the others by the heat flux, and we gave that sum's delta function a Gaussian's standard deviation of 1 meV, which is four spacings of the lower half of the modes. The modes have Bose–Einstein statistics, and the structure is frozen at every temperature. Anharmonicity, the long free paths of sound waves, any electrons' heat and a film's interfaces are left out.", "known_error": "It usually reads low, and it failed its check on films. For about 55 bulk oxide glasses at room temperature, it gave a median 0.8 of the measured value, and 0.65 to 1.1 for eight in ten. About a quarter of those were measured as diffusivities, which we multiplied by our own heat capacities. For 19 oxide and nitride films the median was 0.8 too, but that range was 0.5 to 1.6, and it predicted the changes between one laboratory's films no better than assuming none. In–Zn and In–Ga–Zn oxides read 0.45 to 0.75, and no oxide of Hf or Zr could be checked. Other temperatures are nearly unchecked, and the cold values can be much lower still, as Si₃N₄'s was at 100 K.", "at_300_k_w_per_m_k": 0.831, "along_x_y_and_z_at_300_k_w_per_m_k": [0.833, 0.834, 0.825], "by_temperature_w_per_m_k": {"100 K": 0.456, "150 K": 0.606, "200 K": 0.709, "250 K": 0.781, "300 K": 0.831, "400 K": 0.892, "500 K": 0.926, "600 K": 0.946}}, "dielectric_response": {"method": "Perturbation theory in r²SCAN+rVV10 by our DFT code, on a shifted 2×2×2 mesh, with the ions' part from the harmonic modes at Γ. One soft mode can dominate that part in a cell.", "known_error": "These weren't themselves checked against measurements. In 356 oxide cells both constants were a median 2% above those of a method in VASP, whose static constant erred by about 25% against measured oxides. That one was 1.6 to 1.8 times too high for five of nine films with much La or Zr, and only 0.4 to 0.6 of the four highest measured constants, those of Nb₂O₅, SrTa₂O₆, LaLuO₃ and a bismuth borate.", "electronic_dielectric_constant": 4.31, "static_dielectric_constant": 14.2, "mean_born_charges_e": {"O": -2.07, "Sn": 4.08, "Zn": 2.25}}, "run_times": ["r²SCAN+rVV10 relaxation, perturbation theory with a field and Allen–Feldman sums in our DFT code (101 atoms): 628 s on 16 vCPUs (AMD EPYC)."]}